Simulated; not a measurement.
{"formula": "YRuSi", "space_group": "Pnma", "property": "surface energy and work function", "of": {"face": "(1 0 1)", "termination": "Y, with YSi at 0.14 Å beneath it as cut"}, "method": {"name": "r²SCAN on a slab", "program": "dft", "known_error": "In our r²SCAN tests, work functions were 0.2 eV too low on average and up to 0.7 (37 faces of 16 crystals), and five elements' mean surface energies within 21% of measurement; compounds' are untested."}, "notes": ["The surface stress is rough: in our test on one face of a metal, it went from 0.8 to 1.9 N/m with the mesh and the thickness.", "The cut breaks 13.9 Y–Ru (2.95 to 3.43 Å), 13.9 Y–Si (3.03 to 3.05 Å), 13.9 Y–Y (3.43 to 3.61 Å) and 4.6 Ru–Si (2.56 Å) bonds per nm², for the two new faces together.", "The slab is bare and stoichiometric. A learned potential (PET-OMat) chose its cut and starting positions, from which r²SCAN relaxed it. A reconstruction may have been missed, and no other thickness was tried.", "The remaining notes are on the crystal's structure and ground state.", "A real form can lie above another if it is made at high pressure or temperature. DFT can also misrank two forms, as r²SCAN puts rutile above anatase, and hcp Co above bcc."], "caution": "The crystal's structure or ground state is in some doubt; see the notes after the results.", "values": {"surface_energy_J_per_m2": 1.26, "work_function_eV": 2.9, "tensile_surface_stress_averaged_over_directions_N_per_m": 2.0, "outer_atoms_move_out_from_slab_middle_A": {"Y": -0.05}}, "structure": {"cell": {"a": 6.997, "b": 4.322, "c": 7.084}, "sites": [["Y", "4c", 0.0138, 0.25, 0.1871], ["Ru", "4c", 0.3477, 0.25, 0.9329], ["Si", "4c", 0.1942, 0.25, 0.6054]], "relaxed_in": "r²SCAN", "starting_structure": "a calculated one from the Materials Project", "slab": {"atoms": 36, "thickness_A": 14.9, "surface_cell": {"a": 4.32, "b": 9.96, "gamma": 90.0}}}, "ground_state": {"method": "r²SCAN", "program": "dft", "energy_above_hull_meV_per_atom": 20, "magnetic_order": "none"}, "notes_on_the_results": {"notes": ["The remaining notes are on the crystal's structure and ground state.", "The crystal lies 20 meV per atom above another structure of this formula, one built by analogy with a form of GdRuSi, in space group P4/nmm."]}, "run_times": {"this_property": ["The learned potential PET-OMat, first guess at the structure, which DFT may not use (12 atoms): 10 s on 4 vCPUs (Intel Xeon).", "The learned potential PET-OMat, screening and relaxations of candidate slabs, 3 runs (at most 112 atoms): from 42 s (1 face) to 3.0 min (14 faces) on 16 vCPUs (AMD EPYC), summing to 4.4 min.", "r²SCAN relaxation in a fixed cell, 4 runs (cell with vacuum): from 35 s (24 atoms, 54 k-points, 7 steps) to 61 s (36 atoms, 36 k-points, 6 steps) on 16 vCPUs (AMD EPYC), summing to 3.5 min.", "r²SCAN single point, 7 runs: from 18 s (12 atoms, 1,040 k-points) to 46 s (24 atoms, 104 k-points, cell with vacuum) on 16 vCPUs (AMD EPYC), summing to 3.9 min.", "Together these used 3.2 vCPU-hours.", "These runs were for 4 cuts of its faces together."]}}